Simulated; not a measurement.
{"formula": "CsF3", "space_group": "R-3m", "property": "refractive index and optical absorption", "method": {"name": "r²SCAN by independent particles, moved to HSE06's gap, without excitons, local fields, phonons or spin–orbit coupling", "program": "dft", "known_error": "In our tests on 54 crystals with direct gaps over 1.2 eV, it missed the refractive index measured below the gap by 3% on average, while Abbe numbers were about a quarter too high, and absorption near the edge was often only half the measured."}, "notes": ["The onsets rest on HSE06's gap, which is too narrow in such halides, and leave out excitons, which lower a real edge and so take back part of that error. In our tests on five, that gap lay from 1.5 eV under the measured edge of absorption to 0.3 above it.", "Coordinates of k are in the reciprocal axes of the conventional cell.", "The remaining notes are on the crystal's structure and ground state.", "DFT overbinds the F₃⁻ ion. In our test of the free ion, F⁻ and F₂ bind by 1.03 eV in CCSD(T), but by 1.76 in r²SCAN and 1.24 in HSE06. So a crystal that holds it can seem more stable than it is, by about that difference for each ion. In our tests on three salts of Br₃⁻ and I₃⁻, which are measured from the solid halogens, r²SCAN and HSE06 differed by under 0.1 eV, against 0.6 to 0.7 for those of F₃⁻.", "The gap of a halide in r²SCAN is typically 25 to 35% too narrow, by our tests."], "structure": {"cell": {"a": 5.35, "c": 9.327}, "sites": [["Cs", "3a", 0, 0, 0], ["F", "3b", 0, 0, 0.5], ["F", "6c", 0, 0, 0.3158]], "relaxed_in": "r²SCAN", "starting_structure": "a calculated one from the Alexandria database"}, "values": {"refractive_index_at_long_wavelengths": 1.75, "electronic_permittivity": 3.26, "refractive_index_at_589_nm": 1.82, "refractive_index_at_589_nm_by_polarisation": {"across c": 1.43, "along c": 2.6}, "birefringence_at_long_wavelengths": 0.978, "birefringence_at_589_nm": 1.175, "abbe_number": 14, "onset_of_direct_absorption_at_1_per_μm_eV": 4.23, "onset_above_band_gap_eV": 0.18, "onset_of_direct_absorption_at_10_per_μm_eV": 4.41, "direct_absorption_at_589_nm_per_μm": 0, "efficiency_of_an_ideal_solar_cell_0.5_μm_thick_by_direct_absorption_percent": 0.0}, "ground_state": {"method": "r²SCAN", "program": "dft", "energy_above_hull_meV_per_atom": 0, "magnetic_order": "none"}, "notes_on_the_results": {"notes": ["Every transition is moved up by 1.31 eV, which makes the least direct gap 4.10 eV, as in HSE06. The band gap in HSE06 is 4.06 eV, and without phonons nothing is absorbed between the two.", "The transition across r²SCAN's least direct gap, at a point near k = (0, 0.15, 0.5), is forbidden or nearly so: its Kane energy 2|p|²/m is under 0.01 eV. The first transition at that point whose mean Kane energy is 1 eV or more lies 0.39 eV higher.", "Some polarisation reaches 1 per μm at 4.22 eV, but from 5.26 to 7.83 eV none does, and only at 7.95 eV do they all. By axis, it is first reached at 7.95 eV across c and 4.22 eV along c. In between, the strongest absorption falls back to 0.00 per μm, at 5.72 eV.", "Up to 11 eV, the mean ε₂, smoothed by 0.1 eV, has peaks of 18 at 4.5 eV and 0.21 at 8.0 eV.", "The mean indices, the absorption, its onsets and the efficiency are from n and k averaged over the three principal polarisations, whose permittivities are the eigenvalues of the complex tensor. The electronic permittivity is the mean of those eigenvalues in the static limit, and so needn't be the mean index squared.", "At photon energies where a polarisation has a negative ε₁ and an ε₂ under 0.05, it reflects light and hardly absorbs it, so its k counts as zero in the absorption, the onsets and the efficiency."]}, "run_times": {"this_property": ["HSE06 single point with band energies (4 atoms, 175 k-points, bands at 6 k-points): 11 s on 16 vCPUs (Intel Xeon).", "r²SCAN single point with independent-particle optics (4 atoms, 243 k-points, 31 bands, k·p interpolation between the k-points): 12 s on 4 vCPUs (AMD EPYC).", "r²SCAN single point with independent-particle optics (4 atoms, 243 k-points, 1 k-point for the optics, 8 empty bands): 3 s on 4 vCPUs (AMD EPYC).", "Together these used 3.9 vCPU-minutes."]}}